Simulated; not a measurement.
{"formula": "Zr5TiPd4", "space_group": "P4/mmm", "property": "relaxed structure and formation energy", "method": {"name": "r²SCAN", "program": "dft", "known_error": "On alloys and other crystals with few anions or none in our tests, it missed measured formation enthalpies by 0.05 eV per atom and volumes by 1.5% on average. Its competing phases and elements may have used any of our builds. Put on one zero, their energies agreed within 0.13 meV per atom in nine of ten, but about one magnetic run in fifty ended in another state."}, "notes": ["The hull is built from a list of measured and predicted phases of these elements, in the same method. Most of those were relaxed by a learned potential and then loosely by DFT, which in a few left the potential's cell as it was.", "In our tests the cohesive energies of 22 transition metals missed by 0.4 eV per atom on average, and a compound carries its elements' errors in proportion.", "The states at the Fermi level are averaged over about 0.1 eV.", "A label such as Zr1 counts that element's sites, in the structure's order.", "The formation energy is relative to ω-Zr (lower in r²SCAN than its usual form), ω-Ti (lower in r²SCAN than its usual form) and fcc Pd (ferromagnetic in r²SCAN, unlike the real metal; the moments lower that metal by about 10 meV per Pd atom).", "Our list of phases has no other structure of this formula, so none was compared."], "caution": "Some of these results are doubtful; see the notes after them.", "values": {"formation_energy_eV_per_atom": -0.476, "energy_above_hull_meV_per_atom": 85, "cohesive_energy_eV_per_atom": 5.43, "band_gap_eV": 0.0, "states_at_fermi_level_per_eV_per_atom": 0.86, "unenhanced_sommerfeld_coefficient_mJ_per_K2_per_mol_of_atoms": 2.02, "density_g_per_cm3": 8.18, "volume_Å3_per_atom": 18.87, "magnetic_order": "ferromagnetic", "kind_of_order_is_decided_in_this_method": false, "net_moment_μB_per_formula_unit": 0.87, "dimensions_of_bonding": 3, "is_polar": false, "nearest_neighbours_Å": {"Zr–Pd": 2.83, "Zr–Ti": 2.98}, "neighbours": {"Zr1": "8 Pd at 2.83 Å and 6 Zr (4 at 3.22 and 2 at 3.59 Å)", "Zr2": "8 Pd (4 at 2.94 and 4 at 2.97 Å) and 6 Zr (4 at 3.22, 1 at 3.59 and 1 at 3.60 Å)", "Zr3": "4 Pd at 2.86 Å, 4 Ti at 2.98 Å and 5 Zr (4 at 3.22 and 1 at 3.60 Å)", "Ti": "8 Zr at 2.98 Å and 4 Ti at 3.22 Å", "Pd1": "8 Zr (4 at 2.83 and 4 at 2.97 Å) and 4 Pd at 3.22 Å", "Pd2": "8 Zr (4 at 2.86 and 4 at 2.94 Å) and 4 Pd at 3.22 Å"}, "shortest_distances_of_other_pairs_Å": {"Ti–Pd": 3.67}, "lowest_mixture_of_other_formulas": [{"formula": "Zr2Pd", "space_group": "I4/mmm", "share_of_atoms": 0.45, "formation_energy_eV_per_atom": -0.49, "structure_is_from": "the Materials Project"}, {"formula": "ZrPd", "space_group": "Cmcm", "share_of_atoms": 0.4, "formation_energy_eV_per_atom": -0.68, "structure_is_from": "the Materials Project"}, {"formula": "Ti2Pd", "space_group": "I4/mmm", "share_of_atoms": 0.15, "formation_energy_eV_per_atom": -0.453, "structure_is_from": "the Materials Project"}], "energy_above_that_mixture_meV_per_atom": 85}, "structure": {"cell": {"a": 3.218, "c": 18.218}, "sites": [["Zr", "1a", 0, 0, 0], ["Zr", "2g", 0, 0, 0.1968], ["Zr", "2g", 0, 0, 0.3943], ["Ti", "1d", 0.5, 0.5, 0.5], ["Pd", "2h", 0.5, 0.5, 0.0921], ["Pd", "2h", 0.5, 0.5, 0.2988]], "relaxed_in": "r²SCAN", "before_relaxation": {"source": "a calculated one from the Alexandria database", "space_group": "P4/mmm", "cell": {"a": 3.33, "c": 17.229}, "sites": [["Zr", "1a", 0, 0, 0], ["Zr", "2g", 0, 0, 0.1955], ["Zr", "2g", 0, 0, 0.3956], ["Ti", "1d", 0.5, 0.5, 0.5], ["Pd", "2h", 0.5, 0.5, 0.1008], ["Pd", "2h", 0.5, 0.5, 0.2959]]}}, "notes_on_the_results": {"notes": ["DFT reaches this structure both by itself and after a learned potential has taken the relaxation's first steps. No distortion of lower symmetry was looked for, except any that an order of spins or orbitals brings, so the crystal may be unstable against one.", "The magnetic order is undecided, since the runs disagree on how the lowest states rank. DFT often gives a metal weak moments that the real one lacks, so this one's may not be real."]}, "run_times": {"relaxation_and_ground_state": ["The learned potential PET-MAD, first guess at the structure, which DFT may not use (10 atoms): 13 s on 4 vCPUs (Intel Xeon).", "r²SCAN single point, 15 runs: from 10 s (10 atoms, 162 k-points, light settings) to 39 s (10 atoms, 50 k-points, spin-polarised) on 4 vCPUs, summing to 5.9 min.", "r²SCAN single point, 26 runs (spin-polarised): from 12 s (20 atoms, 128 k-points, light settings) to 62 s (40 atoms, 64 k-points, light settings) on 16 vCPUs, summing to 12 min.", "r²SCAN relaxation, 8 runs (spin-polarised): from 18 s (10 atoms, 256 k-points, 6 steps) to 7.0 min (40 atoms, 81 k-points, 12 steps) on 16 vCPUs, summing to 16 min.", "r²SCAN relaxation (10 atoms, 72 k-points, spin-polarised, 5 steps): 33 s on 4 vCPUs (Intel Xeon).", "r²SCAN single point, 2 runs (20 atoms, 98 k-points, spin-polarised, light settings): 29 to 43 s each on 16 vCPUs (Intel Xeon).", "r²SCAN single point with band energies (10 atoms, 484 k-points, bands at 145 k-points, spin-polarised): 20 s on 16 vCPUs (AMD EPYC).", "Together these used 8.3 vCPU-hours."]}}